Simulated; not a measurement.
{"formula": "CrBr2F2", "space_group": "Cmmm", "property": "electric field gradients and quadrupole couplings", "method": {"name": "r²SCAN+U+rVV10 (U = 1 eV on Cr)", "program": "dft", "known_error": "In our tests on 74 crystals, none a known magnet or with a U, 83 quadrupole couplings lay typically 10% from the measured ones, but small ones can be far off, and in four salts with nearly degenerate d orbitals Fe's Mössbauer splittings were mostly 1.6 to 3 times too large."}, "notes": ["The gradients are for atoms at rest. Vzz is the tensor's principal value of largest size. A coupling is the size of eQVzz/h, for the isotope's tabulated quadrupole moment Q (Stone, IAEA, INDC(NDS)-0833, 2021).", "The gradients are those of the magnetic state, whose order, uneven filling of the orbitals or slight distortion can give a site a gradient or an asymmetry that the structure's symmetry forbids. Where it makes a site's atoms differ, the largest is given. An NQR line leaves out the hyperfine field of that order, which would split it.", "The remaining notes are on the crystal's structure and ground state.", "A non-collinear magnetic order, of which none was calculated, may be lower.", "In our tests on five chlorides and bromides, the gap in r²SCAN with a U was up to 1.5 eV too narrow. We have tested no fluoride, whose gap may be several eV too narrow.", "r²SCAN+U+rVV10 can choose the wrong magnetic order, or give one to a crystal that really has none."], "caution": "Some of these results are doubtful; see the notes after them.", "values": {"sites": {"Cr": {"Vzz_1e21_V_per_m2": 1.98, "asymmetry": 0.64, "isotope": "53Cr", "quadrupole_coupling_size_MHz": 7.17, "highest_NQR_line_MHz": 3.82}, "Br": {"Vzz_1e21_V_per_m2": -45.4, "asymmetry": 0.89, "Vzz_axis": "along a", "isotope": "79Br", "quadrupole_coupling_size_MHz": 339, "highest_NQR_line_MHz": 190}, "F": {"Vzz_1e21_V_per_m2": -9.11, "asymmetry": 0.64}}}, "structure": {"cell": {"a": 7.736, "b": 8.633, "c": 2.926}, "sites": [["Cr", "2a", 0, 0, 0], ["Br", "4i", 0, 0.2892, 0], ["F", "4h", 0.1609, 0, 0.5]], "relaxed_in": "r²SCAN+U+rVV10 (U = 1 eV on Cr)", "starting_structure": "a calculated one, made by putting other elements into a structure from the Materials Project or the Crystallography Open Database and relaxing it with the learned potential PET-OMat"}, "ground_state": {"method": "r²SCAN+U+rVV10", "program": "dft", "energy_above_hull_meV_per_atom": 119, "magnetic_order": "antiferromagnetic"}, "notes_on_the_results": {"notes": ["By Löwdin's projections, Br's p orbital along the axis of Vzz holds 1.97 electrons, and the two across it 1.59 each on average. These counts move charge from anions to cations, so they compare only between sites with like neighbours, and to about 0.03 electron. In our tests such counts followed large changes of a gradient, but not always those of about 10%.", "Where the asymmetry is near 1, Vzz's sign and axis say little.", "The remaining notes are on the crystal's structure and ground state.", "In its magnetic order, a distortion shifts atoms by up to 0.01 Å, which is averaged out in the structure that is given.", "The electrons with a U may settle in several states, and this is the lowest that a search found in this cell."]}, "run_times": {"this_property": ["r²SCAN+U+rVV10 single point with electric field gradients (20 atoms, 120 k-points, spin-polarised): 36 s on 16 vCPUs (Intel Xeon).", "r²SCAN+U+rVV10 single point (20 atoms, 120 k-points, spin-polarised): 49 s on 16 vCPUs (Intel Xeon).", "Together these used 23 vCPU-minutes."]}}